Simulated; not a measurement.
{"series": "Core levels after adsorption of Zr(NMe2)4 on metals with adsorbed O", "what_changes": "the metal, with its usual cover of O", "about": "These values are gathered from the members' own records, and the series may have further members that aren't given here. A pair of members is compared in the methods that have both. The methods disagree on it if two put it in opposite orders, each by more than any stated margin, and it's otherwise too close to tell if one is within that margin. Signs are counted likewise. A percentage is null where the mean size is within the margin. Agreement between methods doesn't show that they're right.", "quantities": [{"quantity": "Zr 3d5/2 binding energy from the Fermi level, in eV", "methods_and_checks": ["Plane-wave PAW DFT in VASP 6.6.1, as the difference of total energies with and without a core hole, corrected on a surface for the hole's periodic images. Each functional takes the same structure, which r²SCAN+rVV10 in our DFT code relaxed, mostly from a learned potential's proposal. Each element's binding energies are tied to one measured line, so the functionals' agreement on their size shows little, and it's their changes between members that test them. The runs have a frozen core, and on our test molecules r²SCAN's 2p shifts of Al, Si, P and S were on average 6 to 7% larger than all-electron PySCF's, by up to 0.6 eV, and some metals' were off by as large a share or more. A small shift whose initial- and final-state parts nearly cancel can be off by a larger one. A member with unlike atoms of an element gives the sort that its note names. Unless the quantity names an element, that atom can be of another element from one member to the next, as the one that binds comes first. Outside metals each face has its own zero, its vacuum level, so a change of binding energy between faces includes that of their potentials, and spectra wouldn't show it as it stands. Members can differ in their site and coverage, and their own records have the known errors."], "members": [{"member": "Mo(110), with half a layer of O in threefold hollows (2×1)", "note": "3d5/2 of Zr in Zr(NMe2)4, bonded to 4 N, and to 2 O of the surface; its own record has a doubt; its sort is unchecked against measurements", "r²SCAN": 180.82, "RPBE": 180.65, "PBEsol": 180.5}, {"member": "Ru(0001), with a quarter layer of O in hcp hollows (2×2)", "note": "3d5/2 of Zr in Zr(NMe2)4, bonded to 4 N, and to O and Ru of the surface; its sort is unchecked against measurements", "r²SCAN": 180.22, "RPBE": 180.09, "PBEsol": 179.95}, {"member": "Ir(111), with a quarter layer of O in fcc hollows (2×2)", "note": "3d5/2 of Zr in Zr(NMe2)4, bonded to 4 N, and to O and Ir of the surface; its sort is unchecked against measurements", "r²SCAN": 180.13, "RPBE": 180.04, "PBEsol": 179.9}], "agreement": {"margin": 0.1, "all methods": {"on_each_member's_sign": {"agree": 3, "disagree": 0}, "on_each_pair's_order": {"agree": 2, "disagree": 0, "too_close_to_tell": 1}}, "RPBE against r²SCAN": {"on_each_member's_sign": {"agree": 3, "disagree": 0}, "on_each_pair's_order": {"agree": 2, "disagree": 0, "too_close_to_tell": 1}, "mean_difference": -0.13, "mean_absolute_difference_as_percent_of_the_mean_size": 0.1, "mean_absolute_difference_in_changes_between_members_as_percent_of_their_mean_size": 11.6}, "PBEsol against r²SCAN": {"on_each_member's_sign": {"agree": 3, "disagree": 0}, "on_each_pair's_order": {"agree": 2, "disagree": 0, "too_close_to_tell": 1}, "mean_difference": -0.273, "mean_absolute_difference_as_percent_of_the_mean_size": 0.2, "mean_absolute_difference_in_changes_between_members_as_percent_of_their_mean_size": 13.0}}}, {"quantity": "shift from free Zr(NMe2)4's Zr bonded to 4 N, in eV", "methods_and_checks": ["Plane-wave PAW DFT in VASP 6.6.1, as the difference of total energies with and without a core hole, corrected on a surface for the hole's periodic images. Each functional takes the same structure, which r²SCAN+rVV10 in our DFT code relaxed, mostly from a learned potential's proposal. Each element's binding energies are tied to one measured line, so the functionals' agreement on their size shows little, and it's their changes between members that test them. The runs have a frozen core, and on our test molecules r²SCAN's 2p shifts of Al, Si, P and S were on average 6 to 7% larger than all-electron PySCF's, by up to 0.6 eV, and some metals' were off by as large a share or more. A small shift whose initial- and final-state parts nearly cancel can be off by a larger one. A member with unlike atoms of an element gives the sort that its note names. Unless the quantity names an element, that atom can be of another element from one member to the next, as the one that binds comes first. Outside metals each face has its own zero, its vacuum level, so a change of binding energy between faces includes that of their potentials, and spectra wouldn't show it as it stands. Members can differ in their site and coverage, and their own records have the known errors."], "members": [{"member": "Mo(110), with half a layer of O in threefold hollows (2×1)", "note": "3d5/2 of Zr in Zr(NMe2)4, bonded to 4 N, and to 2 O of the surface; counted from free Zr(NMe2)4's Zr bonded to 4 N; its own record has a doubt; its sort is unchecked against measurements", "r²SCAN": 0.7, "RPBE": 0.52, "PBEsol": 0.73}, {"member": "Ru(0001), with a quarter layer of O in hcp hollows (2×2)", "note": "3d5/2 of Zr in Zr(NMe2)4, bonded to 4 N, and to O and Ru of the surface; counted from free Zr(NMe2)4's Zr bonded to 4 N; its sort is unchecked against measurements", "r²SCAN": 0.21, "RPBE": 0.08, "PBEsol": 0.32}, {"member": "Ir(111), with a quarter layer of O in fcc hollows (2×2)", "note": "3d5/2 of Zr in Zr(NMe2)4, bonded to 4 N, and to O and Ir of the surface; counted from free Zr(NMe2)4's Zr bonded to 4 N; its sort is unchecked against measurements", "r²SCAN": 0.63, "RPBE": 0.48, "PBEsol": 0.7}], "agreement": {"margin": 0.1, "all methods": {"on_each_member's_sign": {"agree": 2, "disagree": 0, "too_close_to_tell": 1}, "on_each_pair's_order": {"agree": 2, "disagree": 0, "too_close_to_tell": 1}}, "RPBE against r²SCAN": {"on_each_member's_sign": {"agree": 2, "disagree": 0, "too_close_to_tell": 1}, "on_each_pair's_order": {"agree": 2, "disagree": 0, "too_close_to_tell": 1}, "mean_difference": -0.153, "mean_absolute_difference_as_percent_of_the_mean_size": 29.9, "mean_absolute_difference_in_changes_between_members_as_percent_of_their_mean_size": 10.2}, "PBEsol against r²SCAN": {"on_each_member's_sign": {"agree": 3, "disagree": 0}, "on_each_pair's_order": {"agree": 2, "disagree": 0, "too_close_to_tell": 1}, "mean_difference": 0.07, "mean_absolute_difference_as_percent_of_the_mean_size": 13.6, "mean_absolute_difference_in_changes_between_members_as_percent_of_their_mean_size": 16.3}}}, {"quantity": "N 1s binding energy from the Fermi level, in eV", "methods_and_checks": ["Plane-wave PAW DFT in VASP 6.6.1, as the difference of total energies with and without a core hole, corrected on a surface for the hole's periodic images. Each functional takes the same structure, which r²SCAN+rVV10 in our DFT code relaxed, mostly from a learned potential's proposal. Each element's binding energies are tied to one measured line, so the functionals' agreement on their size shows little, and it's their changes between members that test them. The runs have a frozen core, and on our test molecules r²SCAN's 2p shifts of Al, Si, P and S were on average 6 to 7% larger than all-electron PySCF's, by up to 0.6 eV, and some metals' were off by as large a share or more. A small shift whose initial- and final-state parts nearly cancel can be off by a larger one. A member with unlike atoms of an element gives the sort that its note names. Unless the quantity names an element, that atom can be of another element from one member to the next, as the one that binds comes first. Outside metals each face has its own zero, its vacuum level, so a change of binding energy between faces includes that of their potentials, and spectra wouldn't show it as it stands. Members can differ in their site and coverage, and their own records have the known errors."], "members": [{"member": "Mo(110), with half a layer of O in threefold hollows (2×1)", "note": "1s of N in Zr(NMe2)4, bonded to 2 C and Zr, and to 2 Mo of the surface; its own record has a doubt; its sort is unchecked against measurements", "r²SCAN": 398.45, "RPBE": 398.5, "PBEsol": 398.66}, {"member": "Ru(0001), with a quarter layer of O in hcp hollows (2×2)", "note": "1s of N in Zr(NMe2)4, bonded to 2 C and Zr, and to Ru of the surface; its sort is unchecked against measurements", "r²SCAN": 397.5, "RPBE": 397.59, "PBEsol": 397.75}, {"member": "Ir(111), with a quarter layer of O in fcc hollows (2×2)", "note": "1s of N in Zr(NMe2)4, bonded to 2 C and Zr, and to Ir of the surface; its sort is unchecked against measurements", "r²SCAN": 397.7, "RPBE": 397.82, "PBEsol": 397.98}], "agreement": {"margin": 0.1, "all methods": {"on_each_member's_sign": {"agree": 3, "disagree": 0}, "on_each_pair's_order": {"agree": 3, "disagree": 0}}, "RPBE against r²SCAN": {"on_each_member's_sign": {"agree": 3, "disagree": 0}, "on_each_pair's_order": {"agree": 3, "disagree": 0}, "mean_difference": 0.0867, "mean_absolute_difference_as_percent_of_the_mean_size": 0.0, "mean_absolute_difference_in_changes_between_members_as_percent_of_their_mean_size": 7.4}, "PBEsol against r²SCAN": {"on_each_member's_sign": {"agree": 3, "disagree": 0}, "on_each_pair's_order": {"agree": 3, "disagree": 0}, "mean_difference": 0.247, "mean_absolute_difference_as_percent_of_the_mean_size": 0.1, "mean_absolute_difference_in_changes_between_members_as_percent_of_their_mean_size": 7.4}}}, {"quantity": "shift from free Zr(NMe2)4's N bonded to 2 C and Zr, in eV", "methods_and_checks": ["Plane-wave PAW DFT in VASP 6.6.1, as the difference of total energies with and without a core hole, corrected on a surface for the hole's periodic images. Each functional takes the same structure, which r²SCAN+rVV10 in our DFT code relaxed, mostly from a learned potential's proposal. Each element's binding energies are tied to one measured line, so the functionals' agreement on their size shows little, and it's their changes between members that test them. The runs have a frozen core, and on our test molecules r²SCAN's 2p shifts of Al, Si, P and S were on average 6 to 7% larger than all-electron PySCF's, by up to 0.6 eV, and some metals' were off by as large a share or more. A small shift whose initial- and final-state parts nearly cancel can be off by a larger one. A member with unlike atoms of an element gives the sort that its note names. Unless the quantity names an element, that atom can be of another element from one member to the next, as the one that binds comes first. Outside metals each face has its own zero, its vacuum level, so a change of binding energy between faces includes that of their potentials, and spectra wouldn't show it as it stands. Members can differ in their site and coverage, and their own records have the known errors."], "members": [{"member": "Mo(110), with half a layer of O in threefold hollows (2×1)", "note": "1s of N in Zr(NMe2)4, bonded to 2 C and Zr, and to 2 Mo of the surface; counted from free Zr(NMe2)4's N bonded to 2 C and Zr; its own record has a doubt; its sort is unchecked against measurements", "r²SCAN": 0.71, "RPBE": 0.61, "PBEsol": 0.8}, {"member": "Ru(0001), with a quarter layer of O in hcp hollows (2×2)", "note": "1s of N in Zr(NMe2)4, bonded to 2 C and Zr, and to Ru of the surface; counted from free Zr(NMe2)4's N bonded to 2 C and Zr; its sort is unchecked against measurements", "r²SCAN": -0.13, "RPBE": -0.18, "PBEsol": 0.04}, {"member": "Ir(111), with a quarter layer of O in fcc hollows (2×2)", "note": "1s of N in Zr(NMe2)4, bonded to 2 C and Zr, and to Ir of the surface; counted from free Zr(NMe2)4's N bonded to 2 C and Zr; its sort is unchecked against measurements", "r²SCAN": 0.57, "RPBE": 0.49, "PBEsol": 0.7}], "agreement": {"margin": 0.1, "all methods": {"on_each_member's_sign": {"agree": 2, "disagree": 0, "too_close_to_tell": 1}, "on_each_pair's_order": {"agree": 2, "disagree": 0, "too_close_to_tell": 1}}, "RPBE against r²SCAN": {"on_each_member's_sign": {"agree": 3, "disagree": 0}, "on_each_pair's_order": {"agree": 3, "disagree": 0}, "mean_difference": -0.0767, "mean_absolute_difference_as_percent_of_the_mean_size": 16.3, "mean_absolute_difference_in_changes_between_members_as_percent_of_their_mean_size": 6.0}, "PBEsol against r²SCAN": {"on_each_member's_sign": {"agree": 2, "disagree": 0, "too_close_to_tell": 1}, "on_each_pair's_order": {"agree": 2, "disagree": 0, "too_close_to_tell": 1}, "mean_difference": 0.13, "mean_absolute_difference_as_percent_of_the_mean_size": 27.7, "mean_absolute_difference_in_changes_between_members_as_percent_of_their_mean_size": 9.5}}}, {"quantity": "C 1s binding energy from the Fermi level, in eV", "methods_and_checks": ["Plane-wave PAW DFT in VASP 6.6.1, as the difference of total energies with and without a core hole, corrected on a surface for the hole's periodic images. Each functional takes the same structure, which r²SCAN+rVV10 in our DFT code relaxed, mostly from a learned potential's proposal. Each element's binding energies are tied to one measured line, so the functionals' agreement on their size shows little, and it's their changes between members that test them. The runs have a frozen core, and on our test molecules r²SCAN's 2p shifts of Al, Si, P and S were on average 6 to 7% larger than all-electron PySCF's, by up to 0.6 eV, and some metals' were off by as large a share or more. A small shift whose initial- and final-state parts nearly cancel can be off by a larger one. A member with unlike atoms of an element gives the sort that its note names. Unless the quantity names an element, that atom can be of another element from one member to the next, as the one that binds comes first. Outside metals each face has its own zero, its vacuum level, so a change of binding energy between faces includes that of their potentials, and spectra wouldn't show it as it stands. Members can differ in their site and coverage, and their own records have the known errors."], "members": [{"member": "Mo(110), with half a layer of O in threefold hollows (2×1)", "note": "1s of C in Zr(NMe2)4, bonded to 3 H and N; its own record has a doubt; its sort is unchecked against measurements", "r²SCAN": 285.27, "RPBE": 285.26, "PBEsol": 285.2}, {"member": "Ru(0001), with a quarter layer of O in hcp hollows (2×2)", "note": "1s of C in Zr(NMe2)4, bonded to 3 H and N; its sort is unchecked against measurements", "r²SCAN": 284.62, "RPBE": 284.65, "PBEsol": 284.6}, {"member": "Ir(111), with a quarter layer of O in fcc hollows (2×2)", "note": "1s of C in Zr(NMe2)4, bonded to 3 H and N; its sort is unchecked against measurements", "r²SCAN": 284.37, "RPBE": 284.45, "PBEsol": 284.41}], "agreement": {"margin": 0.1, "all methods": {"on_each_member's_sign": {"agree": 3, "disagree": 0}, "on_each_pair's_order": {"agree": 3, "disagree": 0}}, "RPBE against r²SCAN": {"on_each_member's_sign": {"agree": 3, "disagree": 0}, "on_each_pair's_order": {"agree": 3, "disagree": 0}, "mean_difference": 0.0333, "mean_absolute_difference_as_percent_of_the_mean_size": 0.0, "mean_absolute_difference_in_changes_between_members_as_percent_of_their_mean_size": 10.0}, "PBEsol against r²SCAN": {"on_each_member's_sign": {"agree": 3, "disagree": 0}, "on_each_pair's_order": {"agree": 3, "disagree": 0}, "mean_difference": -0.0167, "mean_absolute_difference_as_percent_of_the_mean_size": 0.0, "mean_absolute_difference_in_changes_between_members_as_percent_of_their_mean_size": 12.2}}}, {"quantity": "shift from free Zr(NMe2)4's C bonded to 3 H and N, in eV", "methods_and_checks": ["Plane-wave PAW DFT in VASP 6.6.1, as the difference of total energies with and without a core hole, corrected on a surface for the hole's periodic images. Each functional takes the same structure, which r²SCAN+rVV10 in our DFT code relaxed, mostly from a learned potential's proposal. Each element's binding energies are tied to one measured line, so the functionals' agreement on their size shows little, and it's their changes between members that test them. The runs have a frozen core, and on our test molecules r²SCAN's 2p shifts of Al, Si, P and S were on average 6 to 7% larger than all-electron PySCF's, by up to 0.6 eV, and some metals' were off by as large a share or more. A small shift whose initial- and final-state parts nearly cancel can be off by a larger one. A member with unlike atoms of an element gives the sort that its note names. Unless the quantity names an element, that atom can be of another element from one member to the next, as the one that binds comes first. Outside metals each face has its own zero, its vacuum level, so a change of binding energy between faces includes that of their potentials, and spectra wouldn't show it as it stands. Members can differ in their site and coverage, and their own records have the known errors."], "members": [{"member": "Mo(110), with half a layer of O in threefold hollows (2×1)", "note": "1s of C in Zr(NMe2)4, bonded to 3 H and N; counted from free Zr(NMe2)4's C bonded to 3 H and N (the mean of 8 such atoms, at 290.89 eV in r²SCAN, which lie from 290.81 to 290.98); its own record has a doubt; its sort is unchecked against measurements", "r²SCAN": -0.53, "RPBE": -0.65, "PBEsol": -0.51}, {"member": "Ru(0001), with a quarter layer of O in hcp hollows (2×2)", "note": "1s of C in Zr(NMe2)4, bonded to 3 H and N; counted from free Zr(NMe2)4's C bonded to 3 H and N (the mean of 8 such atoms, at 290.89 eV in r²SCAN, which lie from 290.81 to 290.98); its sort is unchecked against measurements", "r²SCAN": -1.06, "RPBE": -1.15, "PBEsol": -0.96}, {"member": "Ir(111), with a quarter layer of O in fcc hollows (2×2)", "note": "1s of C in Zr(NMe2)4, bonded to 3 H and N; counted from free Zr(NMe2)4's C bonded to 3 H and N (the mean of 8 such atoms, at 290.89 eV in r²SCAN, which lie from 290.81 to 290.98); its sort is unchecked against measurements", "r²SCAN": -0.81, "RPBE": -0.9, "PBEsol": -0.72}], "agreement": {"margin": 0.1, "all methods": {"on_each_member's_sign": {"agree": 3, "disagree": 0}, "on_each_pair's_order": {"agree": 3, "disagree": 0}}, "RPBE against r²SCAN": {"on_each_member's_sign": {"agree": 3, "disagree": 0}, "on_each_pair's_order": {"agree": 3, "disagree": 0}, "mean_difference": -0.1, "mean_absolute_difference_as_percent_of_the_mean_size": 12.5, "mean_absolute_difference_in_changes_between_members_as_percent_of_their_mean_size": 5.7}, "PBEsol against r²SCAN": {"on_each_member's_sign": {"agree": 3, "disagree": 0}, "on_each_pair's_order": {"agree": 3, "disagree": 0}, "mean_difference": 0.07, "mean_absolute_difference_as_percent_of_the_mean_size": 8.8, "mean_absolute_difference_in_changes_between_members_as_percent_of_their_mean_size": 15.1}}}, {"quantity": "shift from the substrate's own line, of a surface atom that the species has changed, in eV", "methods_and_checks": ["Plane-wave PAW DFT in VASP 6.6.1, as the difference of total energies with and without a core hole, corrected on a surface for the hole's periodic images. Each functional takes the same structure, which r²SCAN+rVV10 in our DFT code relaxed, mostly from a learned potential's proposal. Each element's binding energies are tied to one measured line, so the functionals' agreement on their size shows little, and it's their changes between members that test them. The runs have a frozen core, and on our test molecules r²SCAN's 2p shifts of Al, Si, P and S were on average 6 to 7% larger than all-electron PySCF's, by up to 0.6 eV, and some metals' were off by as large a share or more. A small shift whose initial- and final-state parts nearly cancel can be off by a larger one. A member with unlike atoms of an element gives the sort that its note names. Unless the quantity names an element, that atom can be of another element from one member to the next, as the one that binds comes first. Outside metals each face has its own zero, its vacuum level, so a change of binding energy between faces includes that of their potentials, and spectra wouldn't show it as it stands. Members can differ in their site and coverage, and their own records have the known errors."], "members": [{"member": "Mo(110), with half a layer of O in threefold hollows (2×1)", "note": "3d5/2 of surface Mo bonded to O and 10 Mo, and to N of the species; its own record has a doubt; its sort is unchecked against measurements", "r²SCAN": 0.29, "RPBE": 0.24, "PBEsol": 0.24}, {"member": "Ru(0001), with a quarter layer of O in hcp hollows (2×2)", "note": "3d5/2 of surface Ru bonded to 9 Ru, and to N of the species; its sort is unchecked against measurements", "r²SCAN": -0.31, "RPBE": -0.28, "PBEsol": -0.25}, {"member": "Ir(111), with a quarter layer of O in fcc hollows (2×2)", "note": "4f7/2 of surface Ir bonded to 9 Ir, and to N of the species; its sort is unchecked against measurements", "r²SCAN": -0.35, "RPBE": -0.35, "PBEsol": -0.33}], "agreement": {"margin": 0.1, "all methods": {"on_each_member's_sign": {"agree": 3, "disagree": 0}, "on_each_pair's_order": {"agree": 2, "disagree": 0, "too_close_to_tell": 1}}, "RPBE against r²SCAN": {"on_each_member's_sign": {"agree": 3, "disagree": 0}, "on_each_pair's_order": {"agree": 2, "disagree": 0, "too_close_to_tell": 1}, "mean_difference": -0.00667, "mean_absolute_difference_as_percent_of_the_mean_size": 8.4, "mean_absolute_difference_in_changes_between_members_as_percent_of_their_mean_size": 12.5}, "PBEsol against r²SCAN": {"on_each_member's_sign": {"agree": 3, "disagree": 0}, "on_each_pair's_order": {"agree": 2, "disagree": 0, "too_close_to_tell": 1}, "mean_difference": 0.01, "mean_absolute_difference_as_percent_of_the_mean_size": 13.7, "mean_absolute_difference_in_changes_between_members_as_percent_of_their_mean_size": 17.2}}}]}